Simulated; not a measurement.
{"formula": "Pt3Ag7", "space_group": "Amm2", "property": "electric field gradients and quadrupole couplings", "method": {"name": "r²SCAN", "program": "dft", "known_error": "These runs use's own PAW data, which differ from the ground state's."}, "notes": ["The gradients are for atoms at rest. Vzz is the tensor's principal value of largest size. A site's number counts its element's sites in the structure's order.", "Spin–orbit coupling is left out, which can move the gradients at and beside Pt. In our tests it moved some heavy elements' by next to nothing, and Bi's in Bi₂Se₃ by over half."], "caution": "Some of these results are doubtful; see the notes after them.", "values": {"sites": {"Pt1": {"Vzz_1e21_V_per_m2": -5.69, "asymmetry": 0.37, "Vzz_axis": "along c"}, "Pt2": {"Vzz_1e21_V_per_m2": 2.7, "asymmetry": 0.48, "Vzz_axis": "along a"}, "Pt3": {"Vzz_1e21_V_per_m2": 5.37, "asymmetry": 0.47, "Vzz_axis": "along b"}, "Ag1": {"Vzz_1e21_V_per_m2": 3.66, "asymmetry": 0.4}, "Ag2": {"Vzz_1e21_V_per_m2": 3.85, "asymmetry": 0.83}, "Ag3": {"Vzz_1e21_V_per_m2": 2.65, "asymmetry": 0.82}, "Ag4": {"Vzz_1e21_V_per_m2": 3.59, "asymmetry": 0.28}, "Ag5": {"Vzz_1e21_V_per_m2": 1.78, "asymmetry": 0.09}, "Ag6": {"Vzz_1e21_V_per_m2": 3.1, "asymmetry": 0.73}, "Ag7": {"Vzz_1e21_V_per_m2": 3.89, "asymmetry": 0.82}}}, "structure": {"cell": {"a": 4.087, "b": 4.084, "c": 19.827}, "sites": [["Pt", "2a", 0, 0, 0], ["Pt", "2a", 0, 0, 0.4026], ["Pt", "2b", 0.5, 0, 0.0979], ["Ag", "2a", 0, 0, 0.1988], ["Ag", "2a", 0, 0, 0.5988], ["Ag", "2a", 0, 0, 0.8021], ["Ag", "2b", 0.5, 0, 0.3018], ["Ag", "2b", 0.5, 0, 0.5004], ["Ag", "2b", 0.5, 0, 0.698], ["Ag", "2b", 0.5, 0, 0.9015]], "relaxed_in": "r²SCAN", "starting_structure": "a calculated one from the Alexandria database"}, "ground_state": {"method": "r²SCAN", "program": "dft", "energy_above_hull_meV_per_atom": 53, "magnetic_order": "none"}, "notes_on_the_results": {"notes": ["At Pt2, a coarser mesh of k-points changes the gradient by 13%.", "By Löwdin's projections in the DFT code, Pt1's d orbitals hold 9.24 electrons, and dxy + dx²−y² − (dxz + dyz)/2 − dz² is 0.00, with z along the axis of Vzz; Pt2's d orbitals hold 9.30 electrons, and dxy + dx²−y² − (dxz + dyz)/2 − dz² is −0.04, with z along the axis of Vzz; Pt3's d orbitals hold 9.29 electrons, and dxy + dx²−y² − (dxz + dyz)/2 − dz² is −0.02, with z along the axis of Vzz. These counts move charge from anions to cations, so they compare only between sites with like neighbours, and to about 0.03 electron. A positive imbalance makes Vzz more positive, but uneven p orbitals, which aren't counted, often outweigh it.", "The gradient at Pt1, Pt2 and Pt3 is what is left of large parts that cancel.", "At Ag1, Ag2, Ag3, Ag4, Ag5, Ag6 and Ag7, a coarser mesh of k-points may change the gradient by up to a quarter, or by 0.04 × 10²¹ V/m² where it is small.", "We haven't compared a gradient at Pt1, Pt2 and Pt3 with measurement, so the known error doesn't cover it.", "Where the asymmetry is near 1, Vzz's sign and axis say little.", "The remaining notes are on the crystal's structure and ground state.", "Another structure of this formula, one from Alexandria in space group C2/m, lies 9 meV per atom below the crystal."]}, "run_times": {"this_property": ["r²SCAN single point with electric field gradients (10 atoms, 2,520 k-points): 98 s on 16 vCPUs (Intel Xeon).", "r²SCAN single point with electric field gradients on a coarser k-mesh as a check (10 atoms, 1,404 k-points): 2.7 min on 4 vCPUs (Intel Xeon).", "r²SCAN single point (10 atoms, 560 k-points): 58 s on 4 vCPUs (AMD EPYC).", "Together these used 41 vCPU-minutes."]}}